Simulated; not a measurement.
{"formula": "Ba3Ce2O5Cl2", "space_group": "I4/mmm", "property": "effective masses", "method": {"name": "r²SCAN+U without spin–orbit coupling or phonons, as the bare bands' conductivity masses, averaged over each edge's carriers at 300 K", "program": "The DFT code and BoltzTraP2 26.3.1"}, "notes": ["A carrier's mass is the harmonic mean over directions.", "The distance to the next band is the least at one k-point, among the states within 0.1 eV of the edge.", "The moments are held in their order, which a real crystal may have lost at 300 K. Another order, even of nearly the same energy, can halve or double a heavy mass.", "Values are capped at 50 mₑ. A heavier mass is only rough, and the interpolation's noise can make it far too light.", "These masses can depend strongly on the U, and with the same U two codes differed by a quarter in one of our tests. Real carriers in such a crystal may hop as small polarons, which are left out.", "The remaining notes are on the crystal's structure and ground state.", "In our tests on UO₂, CeO₂ and CeF₃, the gap in r²SCAN+U was about 1 to 3 eV too narrow (against the measured gaps in Chen and Kaltsoyannis, J. Phys. Chem. C 126, 11426, 2022; Lukens et al., Chemical Science, 2023; and Itoh et al., Journal of Luminescence, 2009).", "r²SCAN+U can choose the wrong magnetic order, or give one to a crystal that really has none."], "caution": "Some of these results are doubtful; see the notes after them.", "values": {"electron_mass_mₑ": 0.91, "electron_masses_by_direction_mₑ": {"in the ab plane": 0.62, "along c": 12}, "electron_density_of_states_mass_mₑ": 1.2, "effective_density_of_conduction_states_at_300_K_per_cm3": 3.2e+19, "distance_to_the_next_conduction_band_of_its_spin_eV": 0.25, "hole_mass_mₑ": "over 50", "hole_masses_by_direction_mₑ": {"in the ab plane": "over 50", "along c": "over 50"}, "hole_density_of_states_mass_mₑ": 36, "effective_density_of_valence_states_at_300_K_per_cm3": 5.5e+21, "distance_to_the_next_valence_band_of_its_spin_eV": 0.0}, "structure": {"cell": {"a": 4.556, "c": 25.686}, "sites": [["Ba", "2a", 0, 0, 0], ["Ba", "4e", 0, 0, 0.165], ["Ce", "4e", 0, 0, 0.4115], ["O", "2b", 0, 0, 0.5], ["O", "8g", 0, 0.5, 0.1032], ["Cl", "4e", 0, 0, 0.2917]], "relaxed_in": "r²SCAN+U (U = 1 eV on Ce)", "starting_structure": "a calculated one from the Alexandria database"}, "ground_state": {"method": "r²SCAN+U", "program": "dft", "energy_above_hull_meV_per_atom": 57, "magnetic_order": "antiferromagnetic", "kind_of_order_is_decided_in_this_method": false}, "notes_on_the_results": {"notes": ["Holes: 350 mₑ in the ab plane and over 34000 along c, with a harmonic mean of 520. Their density-of-states mass, with all bands and valleys, is 36.3 mₑ. Two bands of one spin meet at the edge, to within 5 meV.", "The gap of these bands, 0.19 eV, is well under HSE06's, 1.44, so their edges may be other states than the real ones, or have other shapes.", "The conduction band may be cerium's 4f, which r²SCAN misplaces.", "The magnetic cell is twice as large as the crystal's primitive cell. That folds the bands, so the next band can be the same one, brought from another wavevector.", "The remaining notes are on the crystal's structure and ground state.", "The magnetic order is undecided, since the lowest states are too close to rank with confidence."], "on_the_method": {"known_error": "We have no test on magnets or on bands as narrow as its holes', whose masses depend strongly on the functional and the U, and whose real carriers often hop as small polarons."}}, "run_times": {"this_property": ["r²SCAN+U single point with band energies, 6 runs (24 atoms, 64 k-points, spin-polarised): from 32 s (bands at 1 k-point) to 15 min (bands at 320 k-points) on 16 vCPUs (Intel Xeon), summing to 25 min.", "BoltzTraP2, band interpolation and Boltzmann transport (24 atoms, 8 bands, 184 irreducible k-points): 4 s on 4 vCPUs (AMD EPYC).", "Together these used 6.7 vCPU-hours."]}}